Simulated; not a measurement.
{"formula": "GaAs", "space_group": "P4_2/mnm", "property": "spin–orbit splittings at the band edges", "method": {"name": "r²SCAN with spin–orbit coupling", "program": "dft", "known_error": "In our tests on 11 semiconductors with no atom heavier than tellurium, r²SCAN's split-off energies were typically 5% under the measured ones (in Carrier and Wei, arXiv:cond-mat/0403409), while its gaps are usually too narrow, and its spin splittings have had only one test against measurement (Sakano et al., arXiv:1205.3005)."}, "notes": ["The bands, and so the gap, were made self-consistent with spin–orbit coupling, with no atom moved.", "The crystal has an inversion, which with time reversal keeps every level twofold, so no band's spins are split."], "caution": "The crystal's structure or ground state is in some doubt; see the notes after the results.", "structure": {"cell": {"a": 6.891, "c": 3.998}, "sites": [["Ga", "4f", 0.1755, 0.1755, 0], ["As", "4g", 0.1832, 0.8168, 0]], "relaxed_in": "r²SCAN+rVV10", "starting_structure": "a calculated one from the Alexandria database"}, "values": {"r²SCAN_gap_without_the_coupling_eV": 1.01, "r²SCAN_gap_with_the_coupling_eV": 0.91, "valence_top_at": "Γ", "conduction_bottom_at": "A", "valence_spin_splitting_meV": 0, "valence_spin_splitting_coefficient_α_eV_Å": 0, "conduction_spin_splitting_meV": 0, "conduction_spin_splitting_coefficient_α_eV_Å": 0}, "measured": ["Measured on GaAs (zincblende, F-43m): band gap 1.43 eV.", "Measured on GaAs (phase not stated): band gap 1.43 eV (low-temperature grown).", "Measured on GaAs (sphalerite, F-43m): band gap 1.43 eV (at Γ)."], "ground_state": {"method": "r²SCAN+rVV10", "program": "dft", "energy_above_hull_meV_per_atom": 94, "magnetic_order": "none"}, "notes_on_the_results": {"notes": ["Without the coupling, neither edge is a threefold level that lies clear of the other bands, so no split-off energy is given.", "The remaining notes are on the crystal's structure and ground state.", "The crystal lies 94 meV per atom above another structure of this formula, a measured one (COD 9008845) in space group F-43m.", "At its size, the gap in r²SCAN+rVV10 is typically 20 to 40% too narrow, by our tests, and can be under half the real one."]}, "run_times": {"this_property": ["r²SCAN single point, 2 runs (8 atoms): 7 s (48 k-points) and 11 s (192 k-points) on 4 vCPUs (AMD EPYC).", "r²SCAN single point with band energies, 3 runs (8 atoms, 48 k-points): from 6 s (bands at 6 k-points) to 12 s (bands at 53 k-points) on 4 vCPUs (AMD EPYC), summing to 26 s.", "r²SCAN+SOC single point with band energies (8 atoms, 48 k-points, with a search for the band edges over many further k-points): 10 s on 16 vCPUs (AMD EPYC).", "Together these used 5.6 vCPU-minutes."]}}